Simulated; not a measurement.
{"formula": "EuMg2Cu9", "space_group": "P6_3/mmc", "property": "plasma frequency and Fermi velocity", "method": {"name": "r²SCAN", "program": "The DFT code and BoltzTraP2 26.3.1", "known_error": "In our tests on 28 metals, its plasma frequencies missed the measured ones by 13% in the median and were mostly too high, most of all in the magnets Fe and FeSn, at 1.7 and 2.6 times the measured."}, "notes": ["BoltzTraP2 interpolated the bands from 2187 irreducible k-points. The sums over the Fermi surface are at 300 K, without spin–orbit coupling. The plasma frequency is Drude's, unscreened. All electrons are taken to have one mean free path λ, which isn't calculated. Correlations that make electrons heavier are left out.", "These are the figures of the magnetic order that is given, and can change much with that order.", "The remaining notes are on the crystal's structure and ground state.", "r²SCAN puts Eu's filled 4f levels too high, which narrows the gap of a compound of divalent Eu or closes it, and its volume can be 5% too small. It also binds trivalent Eu too weakly, by about 0.6 eV for each Eu atom beyond its usual error, in our test against measurement.", "r²SCAN can choose the wrong magnetic order in a metal."], "caution": "The crystal's structure or ground state is in some doubt; see the notes after the results.", "values": {"plasma_frequency_eV": 4.02, "rms_fermi_velocity_1e5_m_per_s": 4.57, "resistivity_times_mean_free_path_1e-16_ohm_m2": 15.6, "lowest_plasma_frequency_eV": 3.08, "highest_plasma_frequency_eV": 5.45, "resistivity_times_mean_free_path_along_best_axis_1e-16_ohm_m2": 9.19, "resistivity_times_mean_free_path_along_worst_axis_1e-16_ohm_m2": 23.8}, "structure": {"cell": {"a": 5.018, "c": 15.992}, "sites": [["Eu", "2c", "1/3", "2/3", 0.25], ["Mg", "4f", "1/3", "2/3", 0.0315], ["Cu", "2a", 0, 0, 0], ["Cu", "2b", 0, 0, 0.25], ["Cu", "2d", "1/3", "2/3", 0.75], ["Cu", "12k", 0.168, 0.336, 0.6225]], "relaxed_in": "r²SCAN", "starting_structure": "a calculated one from the Materials Project"}, "ground_state": {"method": "r²SCAN", "program": "dft", "energy_above_hull_meV_per_atom": 0, "magnetic_order": "antiferromagnetic", "kind_of_order_is_decided_in_this_method": false}, "notes_on_the_results": {"notes": ["The plasma frequency is 3.08 eV in the ab plane and 5.45 along c, with a root mean square of 4.02. On their own k-mesh, these sums have 0.43 states per eV and atom at the Fermi level.", "The resistivity times λ is 23.8 × 10⁻¹⁶ Ω m² in the ab plane and 9.19 along c, with a harmonic mean of 15.6.", "The remaining notes are on the crystal's structure and ground state.", "The magnetic order is undecided, since the lowest states are too close to rank with confidence."]}, "run_times": {"this_property": ["r²SCAN single point with band energies, 32 runs (24 atoms, 400 k-points, spin-polarised): from 82 s (bands at 63 k-points) to 7.8 min (bands at 160 k-points) on 16 vCPUs (Intel Xeon), summing to 2.0 h.", "BoltzTraP2, band interpolation and Boltzmann transport, 6 runs (24 atoms, 38 bands): from 5 s (24 irreducible k-points) to 58 s (2,187 irreducible k-points) on 4 vCPUs (AMD EPYC), summing to 2.0 min.", "Together these used 32 vCPU-hours."]}}